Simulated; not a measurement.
{"formula": "Hf2Co3Ru", "space_group": "P6_3/mmc", "property": "Bader charges", "method": {"name": "r²SCAN, with Bader's analysis of the density", "program": "our DFT code", "known_error": "In our tests on over 100 crystals, our DFT code's and VASP's mean charges of an element differed by 0.01 e in the median, and by about 0.3 e at most, in perchlorates, where our DFT code's match a calculation with all the electrons."}, "notes": ["A Bader charge is not an oxidation state: in a salt it's usually smaller, and in an alloy it also counts how the atoms share the space.", "Our own script averages the atoms' charges, and gives any maximum of the density on a bond between two like atoms of a non-metal or metalloid to those atoms.", "Electrons between the atoms, as in an electride, count as an atom's unless the density has a maximum there.", "The values leave out spin–orbit coupling.", "The remaining notes are on the crystal's structure and ground state.", "r²SCAN puts the magnetic metals Cr, Fe and Co too low in energy beside many of their compounds, so one that has been made can seem unstable, most of all where that element is among its competing phases.", "r²SCAN can give a metal moments that are too large, or that the real one lacks, and can choose the wrong order."], "values": {"mean_charges_e": {"Hf": 1.48, "Co": -0.55, "Ru": -1.31}, "mean_basin_volumes_Å3": {"Hf": 13.5, "Co": 13.3, "Ru": 18.8}}, "structure": {"cell": {"a": 4.818, "c": 8.524}, "sites": [["Hf", "4f", "1/3", "2/3", 0.0726], ["Co", "6h", 0.829, 0.658, 0.25], ["Ru", "2a", 0, 0, 0]], "relaxed_in": "r²SCAN", "starting_structure": "a calculated one from the Alexandria database"}, "ground_state": {"method": "r²SCAN", "program": "our DFT code", "energy_above_hull_meV_per_atom": 130, "magnetic_order": "antiferromagnetic"}, "run_times": {"this_property": ["Our DFT code, r²SCAN single point with Bader charges (24 atoms, 300 k-points, spin-polarised): 3.1 min on 16 vCPUs (Intel Xeon)."]}}